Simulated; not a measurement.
{"formula": "PdCu7Zn4", "space_group": "P-1", "property": "orbital make-up of the electronic states", "method": {"name": "r²SCAN, with Löwdin's projections of the states", "program": "our DFT code", "known_error": "In our tests on 61 crystals, our DFT code and VASP agreed within 0.05 eV on a centre and 1 point on a share nine times in ten, but another choice of orbitals often changes a share by 10 to 60% of itself, and typically moves a centre by 0.1 eV, or by 0.3 for an early metal's d and 0.7 for a metal's p."}, "notes": ["Our DFT code projects the states on free atoms' orbitals, made orthogonal by Löwdin's method, and our own script averages over energy, so counts and shares are approximate.", "A shell's centre is the mean energy of the middle 80% of its filled states, over all its element's atoms, and its marks are the means around their 10% and 90% points. Its count includes its share of the bonds, so a formally empty shell has one too.", "In our tests against measurement (in arXiv:1505.05245 and arXiv:2007.11150), r²SCAN put the d states of Zn and Cd 1.6 to 3.2 eV too high.", "Energies are from the Fermi level, and states are counted down to −12 eV, or −17 for Zn 3d. A shell may have gaps between its marks, so its centre is a mean and needn't be a level. Weight in a distant band can pull a mark far out, and the centre too.", "Densities of states are of both spins, and are converged to about 5%, except beside narrow peaks and in dips. Those at the Fermi level are averaged over about 0.1 eV, so beside a steep edge they take in its tail."], "caution": "Some of these results are doubtful; see the notes after them.", "values": {"filled_shells": {"Pd 4d": {"electrons_per_atom": 9.6, "centre_eV": -3.35, "lower_mark_eV": -5.4, "upper_mark_eV": -1.5}, "Cu 3d": {"electrons_per_atom": 9.8, "centre_eV": -3.12, "lower_mark_eV": -4.5, "upper_mark_eV": -2.0}, "Zn 3d": {"electrons_per_atom": 10.0, "centre_eV": -7.76, "lower_mark_eV": -8.2, "upper_mark_eV": -7.1}}, "states_at_the_fermi_level_per_eV_per_atom": 0.27, "mean_states_per_eV_per_atom_in_ranges_from_the_fermi_level": {"−1.5 to 0 eV": 0.38, "−0.3 to 0 eV": 0.29, "0 to 0.3 eV": 0.28, "0 to 1.5 eV": 0.26}, "shares_at_the_fermi_level_percent": {"Cu 3d": 19, "Pd 4d": 6, "Zn 3d": 1, "the rest": 74}, "states_at_the_fermi_level_per_eV_per_atom_of_its_element": {"Pd 4d": 0.21, "Cu 3d": 0.088, "Zn 3d": 0.007}}, "structure": {"cell": {"a": 4.514, "b": 5.204, "c": 6.875, "alpha": 67.66, "beta": 89.66, "gamma": 89.99}, "sites": [["Pd", "1a", 0, 0, 0], ["Cu", "1c", 0, 0.5, 0], ["Cu", "2i", 0.1682, 0.5747, 0.337], ["Cu", "2i", 0.3294, 0.67, 0.669], ["Cu", "2i", 0.4961, 0.7392, 0.0009], ["Zn", "2i", 0.1704, 0.0897, 0.3286], ["Zn", "2i", 0.3397, 0.1797, 0.6703]], "relaxed_in": "r²SCAN", "starting_structure": "a calculated one from the Alexandria database"}, "ground_state": {"method": "r²SCAN", "program": "our DFT code", "energy_above_hull_meV_per_atom": 51, "magnetic_order": "none"}, "notes_on_the_results": {"notes": ["Within 1.5 eV of the Fermi level the density of states, per eV and atom and averaged over about 0.1 eV, is highest (0.66) at the lower end of that range. Within 1.5 eV of the Fermi level it is lowest (0.19) at the upper end of that range.", "The rest of the states lies in shells that aren't named, such as most elements' outer s, or in no orbital, as between the atoms. At the Fermi level it is so large that the named shells are a poor description. Most metals' empty p shells aren't projected on, so their neighbours' counts and shares take in part of that weight."]}, "run_times": {"this_property": ["Our DFT code, r²SCAN single point with density of states (12 atoms, 384 k-points, 2,310-point k-mesh for the density of states): 3.1 min on 16 vCPUs (Intel Xeon)."]}}